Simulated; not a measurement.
{"formula": "CaLaCuSeS2", "space_group": "Cmcm", "property": "band gap under pressure", "method": {"name": "r²SCAN, from cells of slightly less and more volume with the shape and atoms relaxed, at 0 K", "program": "dft", "known_error": "In our tests of r²SCAN on nine mostly stiff crystals without moments, the gap's dE/d ln V was on average 1.0 eV from the measured one and its dE/dP 7 meV per GPa, though a soft crystal's error per GPa can be many times that."}, "notes": ["The remaining notes are on the crystal's structure and ground state.", "r²SCAN puts Cu's and Ag's filled d levels too high, so such a compound's gap is typically 0.6 to 1.1 eV too narrow, and can close."], "caution": "Some of these results are doubtful; see the notes after them.", "values": {"gap_slope_with_pressure_meV_per_GPa": 14.0, "gap_slope_with_log_volume_eV": -0.66, "least_direct_gap_slope_with_log_volume_eV": -0.83, "hydrostatic_bulk_modulus_GPa": 47.3}, "structure": {"cell": {"a": 3.995, "b": 12.838, "c": 11.2}, "sites": [["Ca", "4c", 0, 0.2326, 0.25], ["La", "4a", 0, 0, 0], ["Cu", "4c", 0, 0.5244, 0.25], ["Se", "4c", 0, 0.9072, 0.25], ["S", "8f", 0, 0.3611, 0.5911]], "relaxed_in": "r²SCAN", "starting_structure": "a calculated one from the Open Quantum Materials Database"}, "ground_state": {"method": "r²SCAN", "program": "dft", "energy_above_hull_meV_per_atom": 69, "band_gap_eV": 1.58, "magnetic_order": "none"}, "notes_on_the_results": {"notes": ["With 2% less and more volume (steps of 0.02 in ln V), and the shape and atoms relaxed, the pressure changes by +0.99 and −0.90 GPa, which is a bulk modulus of 47.3 GPa. Each 1% of volume changes a by 0.21%, b by 0.46% and c by 0.33%.", "The r²SCAN gap changes by +13 meV when squeezed and by −14 meV when stretched, so dE/d ln V is −0.66 eV and dE/dP is 14.0 meV per GPa.", "The least direct gap changes by +17 meV when squeezed and by −17 meV when stretched, so its dE/d ln V is −0.83 eV and its dE/dP is 17.6 meV per GPa.", "A slope of under 1 eV in the volume is within the method's error, so even its sign is unsure."]}, "run_times": {"this_property": ["r²SCAN relaxation in a fixed cell, 6 runs (12 atoms, 180 k-points): from 9 s (1 step) to 24 s (5 steps) on 16 vCPUs (AMD EPYC), summing to 99 s.", "r²SCAN single point with band energies, 3 runs (12 atoms, 40 k-points, bands at 31 k-points): 25 to 26 s each on 4 vCPUs (Intel Xeon), summing to 76 s.", "Together these used 31 vCPU-minutes."]}}